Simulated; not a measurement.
{"formula": "Sr4InBi", "space_group": "Pmmn", "property": "band gap", "method": {"name": "HSE06, without phonons or spin–orbit coupling, but for the values that name the coupling", "program": "dft", "known_error": "In our tests HSE06 closed several narrow gaps, of up to 0.3 eV, and an optical one of 0.75 eV. A zero can also be false where the real crystal has a lower symmetry."}, "values": {"band_gap_eV": 0.0, "band_gap_with_spin_orbit_eV": 0.0}, "structure": {"origin_choice": 2, "cell": {"a": 5.788, "b": 7.797, "c": 10}, "sites": [["Sr", "2a", 0.25, 0.25, 0.0905], ["Sr", "2b", 0.25, 0.75, 0.4199], ["Sr", "4e", 0.25, 0.5018, 0.7376], ["In", "2a", 0.25, 0.25, 0.4158], ["Bi", "2b", 0.25, 0.75, 0.079]], "relaxed_in": "r²SCAN", "starting_structure": "a calculated one from the Alexandria database"}, "ground_state": {"method": "r²SCAN", "program": "dft", "energy_above_hull_meV_per_atom": 54, "band_gap_eV": 0.0, "band_gap_with_spin_orbit_eV": 0.0, "magnetic_order": "none"}, "notes_on_the_results": {"notes": ["The valence and conduction bands overlap, by at least 0.31 eV.", "When HSE06 is made self-consistent with spin–orbit coupling, any gap is still under 0.05 eV."]}, "run_times": {"this_property": ["HSE06 single point with band energies (12 atoms, 54 k-points, bands at 7 k-points): 27 s on 32 vCPUs (AMD EPYC).", "HSE06+SOC single point with band energies (12 atoms, 54 k-points, bands at 2 k-points): 4.0 min on 16 vCPUs (AMD EPYC).", "Together these used 78 vCPU-minutes."]}}